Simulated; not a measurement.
{"formula": "PtSe", "space_group": "P4_2/m", "property": "refractive index and optical absorption", "method": {"name": "r²SCAN by independent particles, moved to HSE06's gap, without excitons, local fields, phonons or spin–orbit coupling", "program": "dft", "known_error": "In our tests on 54 crystals with direct gaps over 1.2 eV, it missed the refractive index measured below the gap by 3% on average, while Abbe numbers were about a quarter too high, and absorption near the edge was often only half the measured."}, "notes": ["The onsets share the error of HSE06's gap. In our tests on nine compounds of Pd, Pt or Ir without moments, none an oxide, fluoride or chloride, HSE06 missed the measured gap by 0.3 eV on average, either way."], "caution": "Some of these results are doubtful; see the notes after them.", "structure": {"cell": {"a": 6.761, "c": 6.948}, "sites": [["Pt", "2c", 0, 0.5, 0], ["Pt", "2e", 0, 0, 0.25], ["Pt", "4j", 0.4707, 0.2573, 0], ["Se", "8k", 0.194, 0.3072, 0.2274]], "relaxed_in": "r²SCAN", "starting_structure": "a calculated one from the Open Quantum Materials Database"}, "values": {"refractive_index_at_long_wavelengths": 3.85, "electronic_permittivity": 14.8, "refractive_index_at_589_nm": 4.95, "refractive_index_at_589_nm_by_polarisation": {"across c": 4.79, "along c": 5.26}, "birefringence_at_long_wavelengths": 0.11, "birefringence_at_589_nm": 0.465, "abbe_number": null, "onset_of_direct_absorption_at_1_per_μm_eV": 1.53, "onset_above_band_gap_eV": 0.58, "onset_of_direct_absorption_at_10_per_μm_eV": 1.85, "direct_absorption_at_589_nm_per_μm": 25, "efficiency_of_an_ideal_solar_cell_0.5_μm_thick_by_direct_absorption_percent": 19.6}, "ground_state": {"method": "r²SCAN", "program": "dft", "energy_above_hull_meV_per_atom": 17, "magnetic_order": "none"}, "notes_on_the_results": {"notes": ["Every transition is moved up by 0.75 eV, which makes the least direct gap 1.17 eV, as in HSE06. The band gap in HSE06 is 0.96 eV, and without phonons nothing is absorbed between the two.", "The transition across r²SCAN's least direct gap, at Γ, is forbidden or nearly so: its Kane energy 2|p|²/m is under 0.01 eV. The first transition at that point whose mean Kane energy is 1 eV or more lies 0.95 eV higher.", "Direct absorption that is under 1 per μm, but can still matter in a thick piece, begins at the least direct gap of 1.17 eV.", "Some polarisation reaches 1 per μm at 1.37 eV, and at 1.69 eV all of them do, a spread of 0.32 eV. By axis, it is first reached at 1.37 eV across c and 1.69 eV along c.", "Up to 8 eV, the mean ε₂, smoothed, has peaks of 18 at 2.7 eV and 16 at 4.1 eV.", "Light of 589 nm lies above the direct gap, so the index there is the real part of a complex one, which we haven't tested and which can change fast with the wavelength. The mean index doesn't rise from 656 nm to 486, where it is 5.05 and 4.52, so it has no Abbe number.", "Sunlight (AM1.5G) offers 50.6 mA/cm² above the band gap of 0.96 eV, of which a film 500 nm thick on a mirror, with no reflection at its front, absorbs 32.5 by direct transitions. With only the radiative loss of a perfect absorber with that gap, a film's efficiency would be 19.6%. That is as uncertain as the absorption near the edge.", "The shift exceeds the gap that it corrects, so the strength of the absorption near the edge is uncertain. If p, d or f levels of Pt form a band edge, spin–orbit coupling mixes them, which can brighten a weak or forbidden transition, though not one that parity forbids, and can shrink the spread between polarisations.", "Spin–orbit coupling, which is left out, narrows the least direct gap by 0.16 eV, and may move the onsets by as much.", "The remaining notes are on the crystal's structure and ground state.", "The ground state's band edges weren't searched for again with spin–orbit coupling, so its gap with that may be too wide.", "In r²SCAN, a gap as narrow as this crystal's is often half the real one, or less."]}, "run_times": {"this_property": ["HSE06 single point with band energies (16 atoms, 54 k-points, bands at 6 k-points): 71 s on 16 vCPUs (AMD EPYC).", "HSE06 single point (16 atoms, 54 k-points): 2.1 min on 16 vCPUs (AMD EPYC).", "r²SCAN single point with independent-particle optics, 2 runs (16 atoms, 96 k-points): 39 s (1 k-point for the optics, 60 empty bands) and 22 min (102 empty bands) on 4 vCPUs (AMD EPYC).", "Together these used 2.4 vCPU-hours."]}}